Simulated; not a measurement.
{"formula": "Lu7YO12", "space_group": "I2_12_12_1", "property": "refractive index and optical absorption", "method": {"name": "r²SCAN by independent particles, moved to HSE06's gap, without excitons, local fields, phonons or spin–orbit coupling", "program": "dft", "known_error": "In our tests on 54 crystals with direct gaps over 1.2 eV, it missed the refractive index measured below the gap by 3% on average, while Abbe numbers were about a quarter too high, and absorption near the edge was often only half the measured."}, "notes": ["r²SCAN puts lutetium's filled 4f level too high, so it may form the valence top here or mix into it, where a real crystal's doesn't.", "The remaining notes are on the crystal's structure and ground state.", "The gap in r²SCAN is typically 20 to 30% too narrow, by our tests."], "values": {"refractive_index_at_long_wavelengths": 1.92, "electronic_permittivity": 3.7, "refractive_index_at_589_nm": 1.95, "birefringence_at_long_wavelengths": 0.001, "birefringence_at_589_nm": 0.002, "abbe_number": 48, "onset_of_direct_absorption_at_1_per_μm_eV": 5.41, "onset_above_band_gap_eV": 0.04, "onset_of_direct_absorption_at_10_per_μm_eV": 6.55, "direct_absorption_at_589_nm_per_μm": 0, "efficiency_of_an_ideal_solar_cell_0.5_μm_thick_by_direct_absorption_percent": 0.0}, "structure": {"cell": {"a": 10.386, "b": 10.392, "c": 10.393}, "sites": [["Lu", "4a", 0.2159, 0, 0.25], ["Lu", "4a", 0.718, 0, 0.25], ["Lu", "4b", 0.25, 0.2831, 0], ["Lu", "4b", 0.25, 0.7843, 0], ["Lu", "4c", 0, 0.25, 0.2169], ["Lu", "8d", 0.0008, 0.4998, 0.4985], ["Y", "4c", 0, 0.25, 0.7176], ["O", "8d", 0.0972, 0.1418, 0.3698], ["O", "8d", 0.0993, 0.3604, 0.8722], ["O", "8d", 0.1296, 0.4019, 0.1426], ["O", "8d", 0.1312, 0.0945, 0.6393], ["O", "8d", 0.1413, 0.1302, 0.0976], ["O", "8d", 0.1431, 0.3704, 0.5971]], "relaxed_in": "r²SCAN", "starting_structure": "a guess, made by putting other elements into another crystal's structure, and relaxing or resizing it with learned potentials"}, "ground_state": {"method": "r²SCAN", "program": "dft", "energy_above_hull_meV_per_atom": 2, "magnetic_order": "none"}, "notes_on_the_results": {"notes": ["Every transition is moved up by 1.25 eV, which makes the least direct gap 5.36 eV, as in HSE06. That is also its band gap.", "The transition across r²SCAN's least direct gap, at Γ, is allowed: its Kane energy 2|p|²/m is 1.77 eV, as a mean over polarisations (2.7 along a, 2.6 along b and 0.00 along c). That is summed over the 2 transitions within about 0.03 eV of the lowest.", "The polarisations' onsets lie close together: their spread, from where one reaches 1 per μm to where all do, is 0.03 eV.", "Up to 12 eV, the mean ε₂, smoothed, has a peak of 4.7 at 9.5 eV.", "The onsets share the error of HSE06's gap. In our tests on crystals other than halides to which it gave 4 to 6 eV, HSE06 missed 14 measured band gaps by 0.4 eV on average, nearly always too narrow, and 28 edges of absorption by as much, either way."]}, "run_times": {"this_property": ["HSE06 single point with band energies (40 atoms, 16 k-points, bands at 3 k-points): 1.8 min on 32 vCPUs (AMD EPYC).", "r²SCAN single point with independent-particle optics, 2 runs (40 atoms, 32 k-points): 66 s (1 k-point for the optics, 149 empty bands) and 20 min (200 empty bands) on 16 vCPUs (AMD EPYC).", "Together these used 6.6 vCPU-hours."]}}